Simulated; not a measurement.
{"formula": "TiRhSb", "space_group": "F-43m", "property": "Seebeck coefficient against doping and temperature", "of": {"carriers": "electrons"}, "method": {"name": "Boltzmann equation at a constant relaxation time, on HSE06's bands with spin–orbit coupling", "program": "The DFT code and BoltzTraP2 26.3.1", "known_error": "In our tests on 16 doped crystals with gaps under 1 eV in r²SCAN, it missed 66 measured coefficients by 20 μV/K in the median, and nine in ten by under 70. Our tests had bands that were fitted to HSE06's levels at fewer k-points."}, "notes": ["In an intermetallic compound of a transition metal, HSE06 can make the gap far too wide.", "Each mass is that of one parabolic band with as many electrons and the same conductivity or Seebeck coefficient.", "While one sign of carrier conducts, the coefficient depends on how the relaxation time changes with energy, and not on its length. The second set of values has scattering in proportion to the density of states, which in doped crystals missed measurements by more, nearly always falling short, and sometimes had the wrong sign.", "Doping only moves the Fermi level in the static crystal's bands, which is crude at 10²¹ per cm³. Phonon drag and polarons are left out, and whether the crystal can be so doped or so heated isn't calculated."], "caution": "Some of these results are doubtful; see the notes after them.", "values": {"net_doping_per_cm3": [1e+18, 1e+19, 1e+20, 1e+21], "seebeck_coefficient_microvolt_per_K": {"300 K": [-692, -494, -303, -141], "600 K": [-802, -604, -407, -218], "900 K": [-826, -657, -459, -265]}, "seebeck_coefficient_with_scattering_by_density_of_states_microvolt_per_K": {"300 K": [-600, -403, -217, -85], "600 K": [-721, -523, -327, -150], "900 K": [-698, -585, -389, -200]}, "conductivity_over_relaxation_time_1e18_per_ohm_m_s": {"300 K": [0.015, 0.15, 1.5, 15], "600 K": [0.014, 0.14, 1.4, 14], "900 K": [0.013, 0.12, 1.2, 12]}, "undoped_seebeck_coefficient_microvolt_per_K": {"900 K": 308}, "undoped_seebeck_coefficient_with_scattering_by_density_of_states_microvolt_per_K": {"900 K": 665}, "undoped_conductivity_over_relaxation_time_1e18_per_ohm_m_s": {"900 K": 0.0032}, "undoped_carriers_of_each_sign_per_cm3": {"900 K": 8.3e+16}, "fermi_level_above_the_conduction_band_bottom_eV": {"300 K": [-0.13, -0.07, -0.01, 0.08], "600 K": [-0.34, -0.22, -0.1, 0.04], "900 K": [-0.57, -0.39, -0.21, -0.02]}, "conductivity_mass_in_electron_masses": {"300 K": [1.9, 1.9, 1.9, 1.9], "600 K": [2.0, 2.0, 2.0, 2.1], "900 K": [2.3, 2.3, 2.3, 2.3]}, "seebeck_mass_in_electron_masses": {"300 K": [4.7, 4.7, 4.8, 5.6], "600 K": [5.5, 5.5, 5.5, 5.6], "900 K": [5.5, 5.5, 5.5, 5.5]}, "highest_power_factor_over_relaxation_time_1e10_W_per_m_K2_s": {"300 K": 29, "600 K": 65, "900 K": 85}, "doping_at_that_power_factor_per_cm3": {"300 K": 1e+21, "600 K": 1e+21, "900 K": 1e+21}, "seebeck_coefficient_at_that_power_factor_microvolt_per_K": {"300 K": -141, "600 K": -218, "900 K": -265}, "gap_of_these_bands_eV": 1.43}, "structure": {"cell": {"a": 6.105}, "sites": [["Ti", "4a", 0, 0, 0], ["Rh", "4c", 0.25, 0.25, 0.25], ["Sb", "4b", 0.5, 0.5, 0.5]], "relaxed_in": "r²SCAN", "starting_structure": "a calculated one from the Materials Cloud three-dimensional crystals database, as copied in the data set Massive Atomic Diversity"}, "ground_state": {"method": "r²SCAN", "program": "dft", "energy_above_hull_meV_per_atom": 0, "magnetic_order": "none"}, "notes_on_the_results": {"notes": ["HSE06's levels were calculated at every k-point. A rough fit to them, from r²SCAN's bands, served only to choose the first of those k-points.", "The bands have a gap of 1.43 eV, against a gap of 0.90 eV in r²SCAN with spin–orbit coupling.", "Within 0.3 eV of their bottom, the conduction bands have minima at X (3 valleys) and at X (3 valleys, 0.05 eV higher). Valleys with a barrier of under 15 meV between them count as one. Where two bands cross, the interpolation can make the crossing look like a valley.", "The sums count the calculated bands' states within 1.2 eV of the band edges, with BoltzTraP2's limit on the Fermi function's argument (fd._FD_XMAX) set to 60. For the second set, our script finds the mean squared velocity at each energy in bins of 0.005 meV, on up to eight randomly shifted k-meshes.", "BoltzTraP2 interpolated the bands from 152 k-points that symmetry leaves distinct, and misses further points near the edges by about 2 meV. As a check, the sums were repeated with those further points in the interpolation, with other random shifts. That changes the given tables of Seebeck coefficients and conductivities by 1% or less, with a coefficient's size taken as at least 86 μV/K and at most 500.", "The undoped crystal's own electrons and holes change the coefficient by 10 μV/K or more up to 10¹⁸ per cm³ at 900 K, and the second set's often at heavier doping and lower temperature too. Those values hang on the gap, and on giving electrons and holes the same relaxation time.", "The undoped values hang on the gap, and the coefficient above all on the assumption that electrons and holes have the same relaxation time. At 900 K they hold only for a perfect crystal, since a real one's defects can outnumber so few carriers. At 300 and 600 K so few carriers cross the gap that they aren't given.", "The highest power factor is sought among the dopings of 10¹⁷ to 10²¹ per cm³ that give the coefficient the carriers' own sign, and leave the Fermi level within 0.5 eV of the gap. At 300, 600 and 900 K it is still rising at one of those limits.", "The remaining notes are on the crystal's structure and ground state.", "Without spin–orbit coupling, a narrow gap in r²SCAN of a compound of Sb, Te, Hg or Tl can be too wide as well as too narrow."]}, "run_times": {"this_property": ["r²SCAN+SOC single point with band energies, 6 runs (3 atoms, 7×7×7 k-mesh): from 8 s (bands at 10 k-points) to 19 s (bands at 90 k-points) on 4 vCPUs (AMD EPYC), summing to 79 s.", "Gaussian-process model of a hybrid's correction to the bands, 5 runs: 1 to 3 s each on 4 vCPUs, summing to 9 s.", "HSE06+SOC single point with band energies, 7 runs (3 atoms, 5×5×5 k-mesh, light settings): from 35 s (bands at 20 k-points) to 4.6 min (bands at 221 k-points) on 16 vCPUs, summing to 9.8 min.", "BoltzTraP2, band interpolation and Boltzmann transport, 2 runs (3 atoms, 14 bands): 36 s (152 irreducible k-points) and 39 s (192 irreducible k-points) on 4 vCPUs (Intel Xeon).", "BoltzTraP2, band interpolation and search for valleys (3 atoms, 14 bands, 152 irreducible k-points): 8 s on 4 vCPUs (Intel Xeon).", "Together these used 2.8 vCPU-hours."]}}